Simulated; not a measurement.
{"material": "amorphous Ti₀.₆Y₀.₄O₁.₈ on monolayer WS₂", "family": "amorphous insulators on monolayer channels", "design": {"channel": "WS2", "host": "Ti", "guest": "Y", "share": 0.4, "nitrogen": 0}, "what": "one periodic stack of amorphous Ti₀.₆Y₀.₄O₁.₈ and monolayer WS₂, with two interfaces", "formula": "Ti24W12Y16H8O76S24", "method": "A stack is periodic, with one perfect trigonal prismatic sheet of 12 formula units between the two faces of a film of the insulator. The film was melted and quenched alone by the learned potential PET-MAD, with every mass set to 25 u, and four hydrogens on each face, which extra anions balance (two H₂O in an oxide). Restraints kept it within 21 Å, the anions apart, and each hydrogen on an anion near its face. That potential, with D3's dispersion, laid the sheet on the film and set the stack's height. Then r²SCAN+rVV10 relaxed its atoms for up to about eight steps at Γ, and r²SCAN at one other k-point lined up the sheet and the film's middle by the potentials at their atoms. The insulator's edges are medians over 6 cells of the glass alone, which PET-MAD quenched and r²SCAN relaxed. They are from PBE0 with 1/ε∞ of exact exchange, in one snapshot of PET-MAD's zero-point and 300 K vibrations. The sheet is cut from the 2H crystal, as r²SCAN+rVV10 relaxes that. Its edges are the free sheet's in HSE06, each moved as spin–orbit coupling moves r²SCAN's. The code is our DFT code, but for the crystal, the spin–orbit shifts and the glass's ε∞, which are VASP's.", "check_against_measurements": {"summary": "This method failed its check, against 20 barriers for holes by photoemission on MoS₂ and WS₂ of one or more layers. A change of insulator was 1.31 eV off (root mean square), where 0.5 was allowed and predicting no change gives 1.28. The values were 1.0 eV off, and the worst, one each of TiO₂ and ZnO, 2.5 eV. Three changes of channel on silica were 0.95 eV off, against 0.57. Six conduction edges by internal photoemission were from 0.4 eV too low to 1.4 eV too high. These figures are from before hydrogen was tethered to the anions in the melt. The channel's gap, which the barrier for electrons subtracts, is unchecked, as are the density, the permittivity and the bonds.", "properties": {}}, "caveats": ["The barriers rest on the dipoles of the film's faces, which the potential and the assumed amount of hydrogen set, and the standard errors leave that out. The potential feels no long-range field, and nothing keeps a film unpolarised. So a stack's barriers are for the film's middle, between faces whose own can differ by 2 eV. An insulator that is grown on a sheet may meet it quite differently, and its screening of the sheet's gap isn't included.", "A stack has a gap if r²SCAN gives it over 0.3 eV at its one k-point. The others are averaged in, and the mean is unsound if they are the majority.", "By our own rule, a cell is partly crystallised if its cations' strongest Bragg peak is over half a perfect crystal's. Glassy ones have 0.15 to 0.4 of it, and some lie between.", "The hybrid's gaps of these glasses can miss those of real films by about 2 eV either way. Silica's is 9.9 eV against a measured 8.9 (Afanas'ev and Stesmans, 2000).", "The quick quench leaves defects in some films, such as molecules of water, or silicon with under four anions."], "this_stack": {"electron_barrier_ev": 1.467, "hole_barrier_ev": 1.53, "r2scan_gap_at_one_k_point_ev": 2.356}, "mean_of_all_stacks": {"electron_barrier_ev": 1.082, "hole_barrier_ev": 1.915, "percent_with_a_gap": 100.0}, "partly_crystallised": false, "strongest_bragg_peak_of_the_cations": 0.231, "closest_pair_across_without_hydrogen": {"atoms": "S–O", "angstrom": 2.91}, "hydrogens_on_no_anion": 0, "oxygens_with_two_or_more_hydrogens": 1, "quench_ps": 14.7, "structure_from_learned_potential": {"lattice_angstrom": [[10.97, 0.0, 0.0], [-5.485, 9.5, 0.0], [0.0, 0.0, 22.468]], "sites_fractional": [["W", 0.1986, 0.6831, 0.0555], ["S", 0.8642, 0.3536, 0.9866], ["S", 0.8653, 0.3482, 0.1249], ["W", 0.364, 0.0163, 0.0555], ["S", 0.0297, 0.6818, 0.9875], ["S", 0.034, 0.6857, 0.1265], ["W", 0.1981, 0.1846, 0.0553], ["S", 0.8654, 0.8496, 0.9858], ["S", 0.8655, 0.8541, 0.1247], ["W", 0.3648, 0.5166, 0.0552], ["S", 0.0331, 0.1849, 0.9849], ["S", 0.0308, 0.1842, 0.1241], ["W", 0.5326, 0.8499, 0.0536], ["S", 0.1985, 0.5175, 0.9855], ["S", 0.1981, 0.5165, 0.1246], ["W", 0.5312, 0.3503, 0.0566], ["S", 0.1973, 0.0169, 0.9865], ["S", 0.1976, 0.0181, 0.1249], ["W", 0.6991, 0.6848, 0.0564], ["S", 0.3664, 0.3504, 0.9859], ["S", 0.3643, 0.351, 0.1253], ["W", 0.8658, 0.0181, 0.0538], ["S", 0.5329, 0.6821, 0.9851], ["S", 0.5313, 0.6846, 0.1244], ["W", 0.6981, 0.183, 0.055], ["S", 0.3635, 0.8497, 0.9854], ["S", 0.3681, 0.8508, 0.1224], ["W", 0.8644, 0.5176, 0.0577], ["S", 0.5296, 0.1829, 0.9874], ["S", 0.5314, 0.1818, 0.1255], ["W", 0.0311, 0.8506, 0.056], ["S", 0.6994, 0.519, 0.9886], ["S", 0.697, 0.5175, 0.1266], ["W", 0.0321, 0.3507, 0.0545], ["S", 0.6983, 0.0179, 0.9845], ["S", 0.6988, 0.0155, 0.1229], ["O", 0.1636, 0.5202, 0.6365], ["O", 0.4289, 0.9743, 0.6646], ["O", 0.1349, 0.3289, 0.3759], ["Y", 0.6576, 0.6063, 0.4363], ["O", 0.909, 0.5192, 0.6854], ["O", 0.2991, 0.5558, 0.7454], ["O", 0.0087, 0.5149, 0.8063], ["Ti", 0.8845, 0.5305, 0.4976], ["O", 0.4467, 0.8986, 0.3286], ["O", 0.3372, 0.3382, 0.6977], ["O", 0.3942, 0.2935, 0.8185], ["Ti", 0.812, 0.2145, 0.283], ["O", 0.5934, 0.1886, 0.7982], ["O", 0.423, 0.3972, 0.4019], ["O", 0.4447, 0.0606, 0.5405], ["O", 0.3708, 0.0101, 0.8676], ["Ti", 0.6553, 0.1328, 0.506], ["Ti", 0.9502, 0.2893, 0.4078], ["Y", 0.1924, 0.8903, 0.5306], ["Ti", 0.2533, 0.2474, 0.615], ["O", 0.2948, 0.797, 0.4491], ["O", 0.2547, 0.0732, 0.6152], ["Y", 0.3836, 0.2588, 0.4852], ["O", 0.0167, 0.9283, 0.5047], ["Ti", 0.4401, 0.724, 0.3096], ["O", 0.8178, 0.7275, 0.8436], ["O", 0.4553, 0.3015, 0.5835], ["O", 0.7724, 0.4832, 0.4327], ["O", 0.8628, 0.955, 0.5956], ["O", 0.834, 0.1617, 0.4716], ["Y", 0.6175, 0.5377, 0.8324], ["O", 0.9286, 0.3942, 0.3475], ["Ti", 0.4698, 0.0268, 0.2698], ["Ti", 0.0632, 0.6633, 0.6304], ["O", 0.285, 0.5951, 0.3523], ["Y", 0.4138, 0.0083, 0.4058], ["O", 0.6573, 0.8472, 0.3011], ["O", 0.5248, 0.7211, 0.4117], ["O", 0.7534, 0.1491, 0.3586], ["O", 0.8686, 0.9815, 0.7901], ["Y", 0.1139, 0.6206, 0.3962], ["O", 0.6726, 0.5231, 0.3339], ["O", 0.2712, 0.2919, 0.2934], ["Ti", 0.4302, 0.7521, 0.4733], ["O", 0.6893, 0.4847, 0.6327], ["O", 0.7102, 0.9491, 0.6823], ["O", 0.9555, 0.5226, 0.5745], ["Ti", 0.2431, 0.2312, 0.7626], ["O", 0.2857, 0.5811, 0.5059], ["Ti", 0.8583, 0.8126, 0.5445], ["O", 0.564, 0.9631, 0.4565], ["O", 0.3938, 0.496, 0.611], ["Ti", 0.3104, 0.622, 0.5846], ["Y", 0.9363, 0.9708, 0.6958], ["Y", 0.0009, 0.6985, 0.7834], ["O", 0.6677, 0.7085, 0.6057], ["Ti", 0.0699, 0.1633, 0.3223], ["O", 0.4909, 0.7866, 0.5521], ["O", 0.8914, 0.2819, 0.6404], ["O", 0.1097, 0.843, 0.8618], ["O", 0.5056, 0.4898, 0.5052], ["Ti", 0.3555, 0.8048, 0.7054], ["O", 0.0249, 0.7009, 0.4688], ["Y", 0.0576, 0.4285, 0.7229], ["Y", 0.6345, 0.0844, 0.7202], ["O", 0.4516, 0.7279, 0.6601], ["O", 0.37, 0.7163, 0.2358], ["Ti", 0.7987, 0.3716, 0.6211], ["O", 0.0916, 0.7743, 0.3448], ["O", 0.7496, 0.8226, 0.4853], ["O", 0.8516, 0.2331, 0.7623], ["Ti", 0.9269, 0.1555, 0.814], ["Ti", 0.6496, 0.872, 0.6092], ["O", 0.6217, 0.2307, 0.6553], ["Ti", 0.5715, 0.5172, 0.5789], ["O", 0.1497, 0.0539, 0.7469], ["O", 0.454, 0.8864, 0.7679], ["Ti", 0.7154, 0.6875, 0.3021], ["O", 0.2367, 0.7531, 0.5891], ["O", 0.4723, 0.1531, 0.3205], ["O", 0.9578, 0.183, 0.2676], ["O", 0.6292, 0.366, 0.8819], ["O", 0.6543, 0.0774, 0.2452], ["Ti", 0.4461, 0.1249, 0.614], ["O", 0.8643, 0.1991, 0.8784], ["O", 0.3038, 0.9342, 0.2332], ["Y", 0.8108, 0.3504, 0.8379], ["Ti", 0.3337, 0.4436, 0.3507], ["O", 0.6933, 0.0497, 0.5697], ["O", 0.7391, 0.3159, 0.54], ["Ti", 0.7454, 0.5725, 0.704], ["O", 0.5618, 0.2109, 0.4442], ["O", 0.0989, 0.017, 0.3105], ["O", 0.16, 0.7309, 0.712], ["O", 0.7563, 0.5001, 0.7778], ["O", 0.774, 0.6116, 0.5273], ["O", 0.2507, 0.0426, 0.4438], ["O", 0.1117, 0.2789, 0.7873], ["O", 0.9596, 0.0775, 0.3881], ["O", 0.7548, 0.347, 0.2592], ["O", 0.8061, 0.783, 0.372], ["O", 0.485, 0.581, 0.3005], ["Ti", 0.4838, 0.2043, 0.8498], ["O", 0.0117, 0.783, 0.6], ["Y", 0.9493, 0.1795, 0.5691], ["O", 0.8842, 0.7505, 0.7126], ["Y", 0.0804, 0.8456, 0.2588], ["O", 0.5826, 0.579, 0.7364], ["Y", 0.0321, 0.9044, 0.4052], ["Ti", 0.4181, 0.5492, 0.6968], ["O", 0.1892, 0.2484, 0.5413], ["O", 0.0781, 0.1833, 0.6501], ["O", 0.9933, 0.4334, 0.4581], ["O", 0.8479, 0.7275, 0.2489], ["Y", 0.677, 0.3378, 0.3617], ["Y", 0.7283, 0.9425, 0.4061], ["H", 0.3305, 0.25, 0.2903], ["H", 0.3299, 0.7757, 0.2261], ["H", 0.8178, 0.4473, 0.257], ["H", 0.6766, 0.9195, 0.2715], ["H", 0.3991, 0.9565, 0.8417], ["H", 0.2122, 0.9162, 0.8685], ["H", 0.8305, 0.8186, 0.8303], ["H", 0.0483, 0.8629, 0.8853]]}, "structure_after_r2scan": {"lattice_angstrom": [[10.97, 0.0, 0.0], [-5.485, 9.5, 0.0], [0.0, 0.0, 22.468]], "sites_fractional": [["W", 0.2441, 0.7029, 0.0582], ["S", 0.9079, 0.3716, 0.9884], ["S", 0.9101, 0.3676, 0.1278], ["W", 0.409, 0.0355, 0.0573], ["S", 0.0758, 0.7014, 0.9893], ["S", 0.0772, 0.7042, 0.1288], ["W", 0.2425, 0.2044, 0.0564], ["S", 0.91, 0.8689, 0.9873], ["S", 0.9104, 0.8725, 0.127], ["W", 0.4097, 0.5364, 0.0575], ["S", 0.0765, 0.2044, 0.9859], ["S", 0.0765, 0.2036, 0.1264], ["W", 0.5777, 0.8694, 0.0568], ["S", 0.2436, 0.5376, 0.9874], ["S", 0.2423, 0.5342, 0.1272], ["W", 0.5765, 0.3694, 0.0577], ["S", 0.2422, 0.0364, 0.9877], ["S", 0.2429, 0.0396, 0.1264], ["W", 0.7436, 0.703, 0.058], ["S", 0.4114, 0.3711, 0.9872], ["S", 0.4089, 0.3694, 0.1271], ["W", 0.9107, 0.0374, 0.056], ["S", 0.5773, 0.7019, 0.9872], ["S", 0.5764, 0.703, 0.1275], ["W", 0.7426, 0.2016, 0.0578], ["S", 0.4093, 0.8685, 0.9873], ["S", 0.4134, 0.8714, 0.1259], ["W", 0.9089, 0.5363, 0.0594], ["S", 0.5758, 0.2012, 0.9885], ["S", 0.575, 0.2016, 0.1277], ["W", 0.0764, 0.8703, 0.0578], ["S", 0.7446, 0.537, 0.9888], ["S", 0.7409, 0.5355, 0.1285], ["W", 0.0764, 0.37, 0.0566], ["S", 0.7424, 0.0361, 0.987], ["S", 0.7452, 0.0352, 0.1264], ["O", 0.1534, 0.5123, 0.6364], ["O", 0.4116, 0.9667, 0.6639], ["O", 0.1227, 0.3183, 0.3759], ["Y", 0.6429, 0.5973, 0.4351], ["O", 0.8941, 0.5146, 0.6845], ["O", 0.2859, 0.5583, 0.7452], ["O", 0.9919, 0.512, 0.8056], ["Ti", 0.87, 0.5232, 0.4974], ["O", 0.4379, 0.8902, 0.3307], ["O", 0.3182, 0.3362, 0.6953], ["O", 0.3767, 0.2952, 0.8157], ["Ti", 0.8001, 0.2042, 0.2822], ["O", 0.5752, 0.1917, 0.791], ["O", 0.4135, 0.3878, 0.401], ["O", 0.4308, 0.0559, 0.5395], ["O", 0.3666, 0.0122, 0.8677], ["Ti", 0.6423, 0.1282, 0.5044], ["Ti", 0.938, 0.2819, 0.4075], ["Y", 0.1781, 0.8854, 0.5301], ["Ti", 0.2364, 0.2374, 0.6142], ["O", 0.283, 0.7923, 0.4492], ["O", 0.2382, 0.0652, 0.6138], ["Y", 0.3683, 0.2521, 0.4854], ["O", 1.0, 0.919, 0.5036], ["Ti", 0.4308, 0.7142, 0.3123], ["O", 0.8036, 0.7222, 0.8448], ["O", 0.4384, 0.2953, 0.5838], ["O", 0.7594, 0.4759, 0.4317], ["O", 0.8472, 0.9499, 0.5945], ["O", 0.8186, 0.153, 0.4707], ["Y", 0.6018, 0.5357, 0.8292], ["O", 0.9196, 0.3884, 0.348], ["Ti", 0.4599, 0.0133, 0.2706], ["Ti", 0.0493, 0.6619, 0.6303], ["O", 0.2711, 0.5837, 0.352], ["Y", 0.3998, 0.0017, 0.4055], ["O", 0.6489, 0.8391, 0.3012], ["O", 0.5107, 0.7149, 0.4093], ["O", 0.7411, 0.1425, 0.3578], ["O", 0.853, 0.9797, 0.7899], ["Y", 0.1033, 0.6117, 0.3983], ["O", 0.663, 0.5157, 0.3324], ["O", 0.2589, 0.2838, 0.2923], ["Ti", 0.4188, 0.7477, 0.4724], ["O", 0.6755, 0.4785, 0.6314], ["O", 0.6962, 0.9435, 0.6817], ["O", 0.9427, 0.5192, 0.5747], ["Ti", 0.2249, 0.2305, 0.7607], ["O", 0.2716, 0.5754, 0.504], ["Ti", 0.8411, 0.8049, 0.5438], ["O", 0.5512, 0.9563, 0.4562], ["O", 0.3833, 0.4962, 0.6093], ["Ti", 0.2958, 0.616, 0.5832], ["Y", 0.9192, 0.9666, 0.6957], ["Y", 0.986, 0.6968, 0.7836], ["O", 0.6564, 0.7033, 0.6052], ["Ti", 0.0582, 0.1538, 0.3227], ["O", 0.4766, 0.7792, 0.5515], ["O", 0.8765, 0.2767, 0.6402], ["O", 0.1024, 0.8474, 0.8598], ["O", 0.4923, 0.4836, 0.5047], ["Ti", 0.3409, 0.7986, 0.7066], ["O", 0.013, 0.6935, 0.4688], ["Y", 0.0416, 0.4262, 0.7223], ["Y", 0.6195, 0.0791, 0.7179], ["O", 0.4382, 0.7259, 0.6592], ["O", 0.366, 0.7137, 0.2373], ["Ti", 0.7854, 0.3679, 0.6202], ["O", 0.0842, 0.7671, 0.3459], ["O", 0.7304, 0.8141, 0.4851], ["O", 0.8341, 0.2296, 0.761], ["Ti", 0.9103, 0.154, 0.8129], ["Ti", 0.6362, 0.8674, 0.6081], ["O", 0.6068, 0.2241, 0.6531], ["Ti", 0.5557, 0.5107, 0.5789], ["O", 0.1349, 0.0524, 0.7463], ["O", 0.4433, 0.8845, 0.768], ["Ti", 0.7078, 0.6816, 0.3017], ["O", 0.2203, 0.7457, 0.5882], ["O", 0.4623, 0.1433, 0.3193], ["O", 0.9463, 0.1736, 0.2678], ["O", 0.6089, 0.3614, 0.8792], ["O", 0.6432, 0.0659, 0.2444], ["Ti", 0.4317, 0.1181, 0.6132], ["O", 0.8489, 0.2005, 0.8772], ["O", 0.294, 0.9207, 0.2329], ["Y", 0.7924, 0.3468, 0.8348], ["Ti", 0.3214, 0.4333, 0.3503], ["O", 0.6772, 0.044, 0.5695], ["O", 0.7293, 0.3121, 0.5385], ["Ti", 0.7327, 0.5706, 0.7021], ["O", 0.5513, 0.2031, 0.4437], ["O", 0.0908, 0.0093, 0.311], ["O", 0.1446, 0.7258, 0.7119], ["O", 0.7424, 0.499, 0.776], ["O", 0.7612, 0.6058, 0.5258], ["O", 0.2376, 0.0359, 0.4446], ["O", 0.0945, 0.279, 0.7857], ["O", 0.9473, 0.0674, 0.388], ["O", 0.7465, 0.3394, 0.2588], ["O", 0.7938, 0.7741, 0.3725], ["O", 0.4742, 0.5712, 0.3022], ["Ti", 0.4667, 0.2035, 0.8441], ["O", 0.9954, 0.7784, 0.6005], ["Y", 0.9342, 0.1741, 0.5685], ["O", 0.8711, 0.7486, 0.7127], ["Y", 0.0735, 0.8372, 0.2604], ["O", 0.5677, 0.5763, 0.7342], ["Y", 0.0195, 0.8954, 0.4053], ["Ti", 0.4018, 0.5476, 0.6956], ["O", 0.1749, 0.2408, 0.5403], ["O", 0.0612, 0.1761, 0.649], ["O", 0.9797, 0.424, 0.459], ["O", 0.8423, 0.7221, 0.2494], ["Y", 0.6655, 0.33, 0.3606], ["Y", 0.7154, 0.9352, 0.4053], ["H", 0.3173, 0.2408, 0.2885], ["H", 0.3194, 0.7681, 0.229], ["H", 0.8128, 0.4391, 0.2571], ["H", 0.6651, 0.9089, 0.2707], ["H", 0.3959, 0.9591, 0.842], ["H", 0.2057, 0.9171, 0.8668], ["H", 0.8183, 0.8149, 0.8335], ["H", 0.0444, 0.8644, 0.887]]}, "definitions": "The barrier for holes is the channel's valence edge less the insulator's, and that for electrons is the insulator's conduction edge less the channel's. By our own rule, the glass's valence edge passes over one filled level for every 20 anions, which in oxides usually puts it 0.2 to 0.7 eV under the highest, and with nitrogen can put it further. Its conduction edge passes over up to as many empty levels that are spread over fewer than ten atoms.", "run_times": ["r²SCAN and HSE06 on the channel in our DFT code, 2 runs (3 to 12 atoms): 22 to 28 s each on 16 vCPUs (AMD EPYC, Intel Xeon).", "melt, quench and vibrations of the glass with PET-MAD, 6 runs (98 atoms): 1,936 to 2,183 s each on 4 vCPUs (AMD EPYC).", "r²SCAN relaxation of the glass in our DFT code, 6 runs (98 atoms): 217 to 572 s each on 16 vCPUs (AMD EPYC, Intel Xeon).", "levels of the glass in our DFT code, once with HSE06 and twice with dielectric-dependent PBE0, 6 runs (98 atoms): 278 to 451 s each on 16 vCPUs (AMD EPYC).", "melt and quench of the film with PET-MAD, 16 runs (124 atoms): 1,839 to 3,782 s each on 4 vCPUs (AMD EPYC).", "relaxation of the sheet on the film with PET-MAD and D3, 16 runs (160 atoms): 332 to 733 s each on 4 vCPUs (AMD EPYC, Intel Xeon).", "r²SCAN+rVV10 relaxation of the stack in our DFT code, 16 runs (160 atoms): 65 to 120 s each on 16 vCPUs (AMD EPYC, Intel Xeon)."]}